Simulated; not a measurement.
{"reaction": "[Pd(C₂O₄)(H₂O)₂] ⇌ [Pd(C₂O₄)(OH)(H₂O)]⁻ + H⁺", "what": "Loss of a proton from Pd(II) with 1 × oxalate, at a net charge of 0", "ligand": {"name": "oxalate", "as_a_neutral_molecule": "C₂H₂O₄", "SMILES_without_its_movable_protons,_and_with_its_donors_numbered": "[O-:1]C(=[O:2])C([O-:3])=[O:4]"}, "about": "An equilibrium in water at 25 °C and infinite dilution, of the sort that decides what wet etches, cleans and polishes dissolve and keep in solution. A complex here has one central atom, and is given in its lowest form found, with whatever number of bound waters that has. Ions and ligands are crossed to fill series, so many of these species would really precipitate, polymerise or react further, or form too slowly to be seen, and none of that is considered.", "series": ["Loss of a proton from M(II) with 1 × oxalate, at a net charge of 0", "Loss of a proton from Pd(II) with 1 × L, at a net charge of 0", "Loss of a proton from Pd(II) with n × oxalate, at a net charge of +2 − 2n", "Loss of a proton from Pd(II) with 1 × oxalate, at a net charge of q"], "method": {"solvent": "There are two models of the water, both inside a continuum. The fuller one gives each solute 12 explicit outer waters, beyond any that are bound to its centre. The other has no outer waters. The continuum has no hydrogen bonds, and hydrates small or highly charged ions too weakly, so without outer waters a reaction that neutralises charge is often too favourable by many powers of ten.", "structures": "The learned potential OrbMol-v2, with a cheap continuum and corrections from DFT, searched the number of bound waters, the donors, the protons' places, the shape and the conformation. The lowest forms were then relaxed in B3LYP-D4 by PySCF, in C-PCM water with SMD's radii, with def2-SVP on H to F, def2-TZVP on heavier atoms (less the main groups' f functions), and diffuse functions on N, chalcogens and halogens. They were ranked by their free energy in ωB97M-V, the main method, less 8 kJ/mol for each bound water, which is our estimate of its gain from outer waters. The lowest was given outer waters, as were any close second and any likely form with one or two more bound waters, which may last only among outer ones. The lowest of those was then taken, by that method and the potential's vibrations, or by DFT's own where those were in doubt. It's used in every method. The model with no outer waters uses the form from which that cluster was begun, which needn't be its own lowest. Except under its clusters, a species is described below as it is with no outer waters.", "outer_waters": "The learned potential searched about 250 arrangements of the outer waters on that form, and B3LYP-D4 relaxed the whole of the likeliest cluster in which the solute keeps its protons and ligands. Its vibrations are from one-sided differences of DFT's forces, less the potential's estimate of their anharmonic error. A solute X has the chemical potential of X(H₂O)₁₂, less that of (H₂O)₁₂ at a twelfth of the liquid's concentration. One minimum so stands for the liquid's many arrangements. Bound waters may come off as it relaxes, which leaves more than 12 outer ones, and those further ones are subtracted at water's own chemical potential. The solute's conformation isn't searched again among the waters, so it may keep an inner hydrogen bond that they would really open. A free ligand, or an ion with only water's ligands, usually has the mean of two or three independent searches. Any CCSD(T) value with outer waters is ωB97M-V's, plus what CCSD(T) changes in the reaction without them, in which each proton is for this counted as H₃O⁺ less H₂O. There is none if a species has another form among the waters.", "free_energies": "All methods share the terms for nuclear motion: a rigid rotor with B3LYP-D4's unscaled harmonic vibrations, from differences of its forces, with Grimme's free-rotor entropy for modes under about 100 cm⁻¹. Small imaginary wavenumbers, which waters' nearly free turns often give, count as real. The terms include the spin's multiplicity and the symmetry number, which for a complex and its clusters is that of its donors on the nearest ideal polyhedron, halved if it's chiral and its ligand isn't. A linear complex has the whole molecule's, if that is larger. Other forms, conformers and orbital degeneracy aren't counted. Solutes are at 1 mol/L, and water is the pure liquid.", "stand_ins": "So it searched again, with a closed-shell element standing in for the centre, for the forms and outer waters of [Pd(C₂O₄)(OH)(H₂O)]⁻. DFT relaxed both results with the real element, and the second was taken if it was clearly lower or a new form.", "energies": "Final energies are single points by PySCF, in the def2-TZVPD basis with density fitting, in SMD's continuum of water at 25 °C, with SMD18's radii for Br and I and at least 2 Å for each metal. Elements past Kr have def2's scalar-relativistic core potentials, and there is no other relativity, no spin–orbit coupling and no counterpoise correction. The second continuum is C-PCM, with 1.2 times the van der Waals radii (1.32 Å for H, and at least 2.4 Å for metals) and no surface tensions. The values in a vacuum are on the same structures. There most ions with two or more negative charges don't bind their last electrons, which only the basis holds in. CCSD(T) is a composite estimate of its basis limit in a vacuum, with ωB97M-V's solvation energy added: Hartree–Fock in quadruple zeta, MP2's correlation extrapolated from triple and quadruple zeta (both by PySCF), and Psi4's DLPNO-CCSD(T) less its local MP2 in triple zeta, with its normal cut-offs, but for a tight one on pairs and looser ones on triples. The bases are jun-cc-pV(n+d)Z for H, B to F and Al to Cl, cc-pwCVnZ for the d block, and aug-cc-pwCVnZ less its highest diffuse shell for the heavier p block, with core potentials from Cu on. The d block's outer cores and the heavier p block's d shells are correlated, and other cores are frozen. On 14 small reactions of ours, the local approximation was 0.014 eV (0.6% of their mean size) from canonical CCSD(T) on average, and at most 0.04 eV (3%), and bound every complex a little too weakly.", "water": "With outer waters, a water molecule's chemical potential is the step from (H₂O)₁₂ to (H₂O)₁₃, by the means of about 16 searches of each. Without them, it's that of one molecule in the continuum, at 55.34 mol/L.", "protons": "With outer waters, the proton's chemical potential is calculated, as the step from (H₂O)₁₂ to H⁺(H₂O)₁₂. Without them it isn't calculated: its hydration free energy is −1112.5 kJ/mol, which Tissandier and colleagues derived from measurements (as given by Kelly, Cramer and Truhlar, J. Phys. Chem. B 111, 408).", "properties": "Charges, spins and Wiberg's bond orders are of ωB97M-V's orbitals in SMD, in intrinsic atomic orbitals that are built on the free atoms' Hartree–Fock orbitals. The frontier levels are that calculation's too, where the lowest empty one is often a diffuse state, and the dipole is about the centre of mass.", "tests": "Of 464 species that were searched again with twice the starts, 13 came out over 14 kJ/mol lower with outer waters, which is 2.5 powers of ten in a constant, and 13 as much higher. The largest fall was 25 kJ/mol. Of 925 searches of outer waters on ions that had several, 1 ended over 25 kJ/mol above their middle one, or the lower of two. Such a stray is left out, but wouldn't be noticed in a complex with a ligand, which nearly always has only one. In 189 reactions with no outer waters, ωB97M-V/def2-QZVPPD was 2.9 kJ/mol from the main method on average (4.2% of their free energies' mean size). In 189 reactions with no outer waters, ωB97M-V by Psi4 was 0.9 kJ/mol from the main method on average (1.3% of their free energies' mean size).", "runs": "The runs below include those on rival forms, whose warnings needn't apply to the forms that are used."}, "results": [{"model": "with 12 outer waters", "equation": "[Pd(C₂O₄)(H₂O)₂] ⇌ [Pd(C₂O₄)(OH)(H₂O)]⁻ + H⁺", "known_error": "Against 183 pKa values of complexes and oxoacids that were measured, or follow from measured constants, ωB97M-V's values with 12 outer waters were 1.6 powers of ten off on average (26% of their mean size), with a mean error of −0.3. The other methods' average misses were: PBE0-D3(BJ) 2.2, r²SCAN-D4 2.6, CCSD(T) 2.1 (on 81). Between like-charged cases that differ only in the ion or the ligand, the 1548 changes were off by 55% of their measured mean size, and 90% of the 1221 of a power of ten or more had the right sign. Within one oxidation state, the 563 changes were off by 80% of their measured mean size, and 85% of the 362 of a power of ten or more had the right sign. The check of ωB97M-V, whose marks were 2 powers of ten, 50% and 85%, was missed. For the 50 with this case's charges, the mean error was −1.0, with a standard deviation of 2.2. For the 4 with this ion, the mean error was +1.4. Too few have this ligand to give an error for those.", "scatter": "Independent searches of one solute's outer waters scatter by about 6 kJ/mol, which here is a standard deviation of about 1.4 in the value.", "pKa": {"ωB97M-V": 7.9, "PBE0-D3(BJ)": 6.8, "r²SCAN-D4": 6.8, "CCSD(T)": 8.9}, "agreement": "The 4 methods agree in sign, and span 2.1, or 27% of ωB97M-V's value. They share the structures and the model of the water, whose errors aren't in that spread."}, {"model": "with no outer waters", "equation": "[Pd(C₂O₄)(H₂O)₂] ⇌ [Pd(C₂O₄)(OH)(H₂O)]⁻ + H⁺", "known_error": "Against 184 pKa values of complexes and oxoacids that were measured, or follow from measured constants, ωB97M-V's values with no outer waters were 3.7 powers of ten off on average (61% of their mean size), with a mean error of −1.6. The other methods' average misses were: PBE0-D3(BJ) 3.7, r²SCAN-D4 3.6, LC-ωPBE-D3(BJ) 3.8, CCSD(T) 4.3 (on 98). Between like-charged cases that differ only in the ion or the ligand, the 1583 changes were off by 91% of their measured mean size, and 87% of the 1256 of a power of ten or more had the right sign. Within one oxidation state, the 564 changes were off by 118% of their measured mean size, and 85% of the 363 of a power of ten or more had the right sign. The check of ωB97M-V, whose marks were 2 powers of ten, 50% and 85%, was missed. For the 51 with this case's charges, the mean error was −1.4, with a standard deviation of 3.9. For the 4 with this ion, the mean error was −1.4. Too few have this ligand to give an error for those.", "pKa": {"ωB97M-V": 4.3, "PBE0-D3(BJ)": 6.6, "r²SCAN-D4": 5.1, "LC-ωPBE-D3(BJ)": 7.0, "CCSD(T)": 6.9}, "agreement": "The 5 methods agree in sign, and span 2.7, or 63% of ωB97M-V's value. They share the structures and the model of the water, whose errors aren't in that spread.", "in_another_continuum": {"ωB97M-V in C-PCM": 3.8}}], "free_energy's_parts_kJ_per_mol": {"ωB97M-V energy in a vacuum": 1303.2, "ωB97M-V SMD solvation": -114.6, "the protons' cited hydration": -1112.5, "B3LYP-D4 nuclear motion, with spin and symmetry": -51.7, "total with no outer waters": 24.4, "ωB97M-V change to the model with outer waters": 20.8, "total with 12 outer waters": 45.2}, "species": [{"species": "[Pd(C₂O₄)(H₂O)₂]", "spin": "singlet", "spins_tried": ["singlet"], "coordination_number": 4, "shape": "square planar", "opposite_each_other": ["H₂O and carboxyl O of C₂O₄", "H₂O and carboxyl O of C₂O₄"], "bonds_to_the_centre": [{"donor": "carboxyl O of C₂O₄", "B3LYP-D4_lengths_Å": [1.991, 1.991], "ωB97M-V_bond_orders": [0.42, 0.42]}, {"donor": "H₂O", "B3LYP-D4_lengths_Å": [2.082, 2.082], "ωB97M-V_bond_orders": [0.26, 0.26]}], "ωB97M-V_charges_e": {"Pd": 1.02, "C₂O₄": -1.38, "H₂O, on average": 0.18}, "most_positive_proton": {"on": "O", "ωB97M-V_charge_e": 0.449, "B3LYP-D4_bond_length_Å": 0.974}, "ωB97M-V_levels_eV": {"highest filled": -10.034, "lowest empty": -0.332}, "ωB97M-V_dipole_D": 20.78, "ωB97M-V_SMD_solvation_energy_kJ_per_mol": -192.0, "CCSD_T1_diagnostic": 0.0225, "B3LYP-D4_zero_point_energy_kJ_per_mol": 202.8, "symmetry_number": 2, "searched": {"relaxations by the learned potential": 660, "constitutions ranked by DFT": 34, "forms that DFT began to relax": 11}, "B3LYP-D4_harmonic_wavenumbers_cm⁻¹": "62i 28i 79 80 139 162 176 209 298 347 356 416 420 474 564 587 595 600 743 751 800 843 904 1267 1397 1588 1592 1704 1729 3711 3713 3782 3783", "B3LYP-D4_atoms_Å": "Pd 0.000 0.000 0.000; O 0.034 1.662 -1.097; C 0.521 1.487 -2.288; O 0.631 2.373 -3.123; C 0.975 0.029 -2.601; O 0.802 -0.815 -1.630; O 1.452 -0.261 -3.689; O -0.894 0.921 1.639; O 0.048 -1.765 1.103; H -1.000 1.881 1.514; H -0.377 0.818 2.458; H 0.423 -2.512 0.604; H -0.836 -2.058 1.389", "its_clusters_with_outer_waters": [{"hydrogen_bonds_given_to_the_outer_waters": 4, "hydrogen_bonds_taken_from_them": 5, "ωB97M-V_charge_on_them_e": 0.2, "B3LYP-D4_bonds_to_the_centre_Å": {"carboxyl O of C₂O₄": [1.984, 2.029], "H₂O": [2.054, 2.063]}, "ωB97M-V_chemical_potential_less_that_with_no_outer_waters_kJ_per_mol": -11.8}], "the_first_cluster's_B3LYP-D4_atoms_Å": "Pd 0.000 0.000 0.000; O 0.207 1.842 -0.826; C 0.136 1.833 -2.128; O 0.264 2.821 -2.833; C -0.153 0.434 -2.745; O -0.325 -0.514 -1.889; O -0.212 0.270 -3.961; O 0.310 0.572 1.957; O -0.327 -1.926 0.633; H 0.952 1.344 2.101; H 0.636 -0.207 2.493; H -0.182 -2.567 -0.136; H -1.329 -1.959 0.794; O -2.863 -4.205 -0.693; H -2.982 -3.462 -0.057; H -3.027 -5.010 -0.178; O 1.887 2.604 2.355; H 1.776 2.939 3.258; H 1.508 3.307 1.759; O 1.015 -1.745 3.055; H 0.560 -2.129 2.275; H 0.488 -2.020 3.821; O -2.924 -1.914 0.865; H -3.197 -1.159 0.283; H -3.199 -1.655 1.780; O -2.486 2.500 0.322; H -2.409 2.133 1.236; H -1.600 2.374 -0.064; O -3.604 0.169 -0.774; H -3.264 1.023 -0.417; H -4.563 0.289 -0.843; O -2.167 1.367 2.823; H -2.089 2.007 3.547; H -1.244 1.081 2.620; O 0.821 4.239 0.505; H 0.603 3.461 -0.051; H -0.056 4.618 0.744; O -1.785 5.129 1.008; H -2.168 4.249 0.784; H -2.000 5.263 1.943; O -0.261 -2.709 -3.995; H 0.452 -3.022 -4.572; H -0.229 -1.733 -4.061; O -0.217 -3.682 -1.330; H -0.199 -3.303 -2.238; H -1.151 -3.969 -1.188; O -3.576 -0.945 3.332; H -3.165 -1.413 4.075; H -3.070 -0.101 3.246"}, {"species": "[Pd(C₂O₄)(OH)(H₂O)]⁻", "spin": "singlet", "spins_tried": ["singlet"], "coordination_number": 4, "shape": "square planar", "opposite_each_other": ["H₂O and carboxyl O of C₂O₄", "OH and carboxyl O of C₂O₄"], "bonds_to_the_centre": [{"donor": "carboxyl O of C₂O₄", "B3LYP-D4_lengths_Å": [2.01, 2.048], "ωB97M-V_bond_orders": [0.37, 0.3]}, {"donor": "OH", "B3LYP-D4_lengths_Å": [1.982], "ωB97M-V_bond_orders": [0.48]}, {"donor": "H₂O", "B3LYP-D4_lengths_Å": [2.094], "ωB97M-V_bond_orders": [0.25]}], "ωB97M-V_charges_e": {"Pd": 0.97, "C₂O₄": -1.5, "H₂O": 0.16, "OH": -0.64}, "most_positive_proton": {"on": "O", "ωB97M-V_charge_e": 0.445, "B3LYP-D4_bond_length_Å": 0.973}, "ωB97M-V_levels_eV": {"highest filled": -9.256, "lowest empty": 0.377}, "ωB97M-V_dipole_D": 13.51, "ωB97M-V_SMD_solvation_energy_kJ_per_mol": -306.6, "CCSD_T1_diagnostic": 0.0211, "B3LYP-D4_zero_point_energy_kJ_per_mol": 169.3, "symmetry_number": 1, "searched": {"relaxations by the learned potential": 440, "constitutions ranked by DFT": 24, "forms that DFT began to relax": 19}, "B3LYP-D4_harmonic_wavenumbers_cm⁻¹": "74 77 88 134 161 178 181 216 281 345 350 402 478 516 543 576 593 711 791 848 898 905 1293 1411 1586 1679 1697 3717 3786 3791", "B3LYP-D4_atoms_Å": "Pd 0.000 0.000 0.000; O 1.760 -0.560 -0.885; C 2.801 -0.182 -0.228; O 3.964 -0.410 -0.556; C 2.506 0.626 1.078; O 1.253 0.810 1.347; O 3.428 1.041 1.774; O -1.234 -0.822 -1.479; O -1.669 0.556 0.914; H -1.424 1.108 1.673; H -2.170 -0.771 -1.214; H -1.059 -1.765 -1.641", "its_clusters_with_outer_waters": [{"hydrogen_bonds_given_to_the_outer_waters": 3, "hydrogen_bonds_taken_from_them": 6, "ωB97M-V_charge_on_them_e": -0.19, "B3LYP-D4_bonds_to_the_centre_Å": {"carboxyl O of C₂O₄": [2.029, 2.04], "OH": [2.0], "H₂O": [2.066]}, "ωB97M-V_chemical_potential_less_that_with_no_outer_waters_kJ_per_mol": 1.9}], "the_first_cluster's_B3LYP-D4_atoms_Å": "Pd 0.000 0.000 0.000; O 1.230 -1.405 -0.823; C 2.286 -1.654 -0.123; O 3.148 -2.474 -0.420; C 2.420 -0.813 1.185; O 1.458 0.021 1.411; O 3.395 -0.973 1.914; O -1.374 -0.101 -1.540; O -1.168 1.331 0.931; H -0.654 2.153 1.085; H -2.180 0.456 -1.337; H -1.681 -1.045 -1.707; O -0.623 1.574 4.989; H -1.114 2.373 5.232; H -1.217 1.069 4.367; O 1.378 0.737 6.812; H 2.153 1.136 6.364; H 0.629 0.969 6.223; O -1.921 -2.619 -2.104; H -2.639 -2.732 -2.745; H -1.083 -2.711 -2.627; O -0.063 0.205 -4.014; H -0.574 0.236 -3.175; H -0.720 0.347 -4.711; O 1.513 2.060 3.325; H 1.549 1.284 2.722; H 0.735 1.894 3.912; O 0.366 3.676 1.425; H 0.828 3.212 2.165; H -0.159 4.369 1.852; O 0.538 -2.466 -3.299; H 0.911 -2.200 -2.429; H 0.374 -1.601 -3.734; O 3.436 1.906 5.224; H 2.774 2.044 4.496; H 3.757 2.791 5.458; O -3.263 1.508 -0.606; H -3.309 2.360 -1.064; H -2.515 1.597 0.063; O 5.121 0.301 3.722; H 4.466 -0.109 3.119; H 4.584 0.884 4.306; O -2.029 0.212 3.157; H -2.988 0.346 3.176; H -1.716 0.649 2.306; O 6.775 1.888 2.203; H 6.192 1.319 2.764; H 7.553 2.061 2.753"}], "run_times": ["a search by a learned potential (OrbMol-v2, with a cheap continuum), with single points by B3LYP-D4 in C-PCM water in PySCF (19 atoms): 140 s on 16 vCPUs (Intel Xeon).", "relaxation of the likeliest forms by B3LYP-D4 in C-PCM water, in PySCF, 4 runs (15 to 16 atoms): 321 to 660 s each on 8 vCPUs (AMD EPYC, Intel Xeon).", "a search by a learned potential (OrbMol-v2, with a cheap continuum), with single points and forces by B3LYP-D4 in C-PCM water in PySCF, 3 runs (15 to 19 atoms): 127 to 205 s each on 16 vCPUs (AMD EPYC).", "a search by a learned potential (OrbMol-v2, with a cheap continuum), with single points by B3LYP-D4 in C-PCM water in PySCF (3 atoms): 18 s on 8 vCPUs (AMD EPYC).", "relaxation of the likeliest forms by B3LYP-D4 in C-PCM water, in PySCF (3 atoms): 17 s on 4 vCPUs (AMD EPYC).", "vibrations by B3LYP-D4 in C-PCM water, in PySCF (3 atoms): 5 s on 4 vCPUs (AMD EPYC).", "def2-TZVPD single points in PySCF, in four functionals in SMD water, and in ωB97M-V also in C-PCM and a vacuum, 6 runs (3 to 13 atoms): 11 to 500 s each on 4 vCPUs (AMD EPYC).", "vibrations by B3LYP-D4 in C-PCM water, in PySCF, 2 runs (12 to 13 atoms): 113 to 191 s each on 16 vCPUs (AMD EPYC).", "a search of outer waters by a learned potential (OrbMol-v2, with a cheap continuum), 2 runs (48 to 49 atoms): 455 to 956 s each on 32 vCPUs (AMD EPYC, Intel Xeon).", "relaxation with outer waters by B3LYP-D4 in C-PCM water, in PySCF, 3 runs (48 to 49 atoms): 674 to 1,478 s each on 16 vCPUs (AMD EPYC, Intel Xeon).", "vibrations with outer waters by B3LYP-D4 in C-PCM water, in PySCF, 4 runs (48 to 49 atoms): 1,408 to 1,955 s each on 32 vCPUs (AMD EPYC, Intel Xeon).", "def2-TZVPD single points in PySCF, in three functionals in SMD water, 2 runs (48 to 49 atoms): 1,270 to 1,421 s each on 16 vCPUs (AMD EPYC).", "a search by a learned potential (OrbMol-v2, with a cheap continuum and a closed-shell stand-in for the centre), with single points and forces by B3LYP-D4 in C-PCM water in PySCF (15 atoms): 293 s on 16 vCPUs (Intel Xeon).", "a search of outer waters by a learned potential (OrbMol-v2, with a cheap continuum), with a closed-shell stand-in for the centre (48 atoms): 1,107 s on 32 vCPUs (AMD EPYC)."]}